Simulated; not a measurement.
{"material": "amorphous SiO₂/largely crystalline HfO₂ with an oxide layer of 75% Th and 25% Al", "family": "dipole layers between amorphous silica and largely crystalline hafnia", "design": {"dopant": "Th", "codopant": "Al", "share": 25}, "added_cations_1e14_per_cm2": {"Al": 1.81, "Th": 5.44}, "method": "Learned potentials made this structure. NEP89 quenched the two films, and PET-MAD relaxed them, and then, with every mass set to 25 u, melted the middle of the stack at 5000 K, held it at 3200 K for 4.5 ps, cooled it to 1400 K in 9 ps and then to 100 K, and relaxed it. r²SCAN at 500 eV (PAW, Γ point, dipole correction) then relaxed it for up to 12 steps, towards 0.12 eV/Å. Atoms tagged 0 stayed where the potentials put them, and those tagged 2 moved as one body. The undoped stacks' and crystalline oxides' values were calculated beforehand in the DFT code, with the same PAW files. A threshold shift is the vacuum step of a blank, which is the same stack with a layer of HfO₂, less this stack's.", "check_against_measurements": "This method missed its check: for six elements, differences between mean shifts were 0.32 V off, where 0.25 was allowed and predicting no change gives 0.44. That supports a large change's direction, and not its size. The other quantities are unchecked. Measured with Al alone, in other stacks: +40 mV for each 10¹⁴/cm² (Suarez-Segovia et al., IEEE Electron Device Letters), and +0.12 V for 0.56 nm of its oxide (Zheng et al., IEEE Transactions on Electron Devices, 2022). No measured shift was compared for Th.", "limits": "There is no silicon channel, gate metal or fixed charge, and the layer was put at the interface by hand. The potentials have no explicit long-range electrostatics. PET-MAD's energies favour large dipoles more than r²SCAN's do, so it probably exaggerates differences between layers. The slab's free faces can set its gap. The melt's height is fixed by an assumed volume for each oxide, which the added thickness mostly repeats.", "note": "This is one small glass. Its step scatters from glass to glass by 0.6 to 1.2 V, depending on the layer, so only the mean of many is a prediction. A state's shares are as the DFT code divides it among the atoms, and another division would give other shares.", "zero_of_the_shifts": "The blank only adds HfO₂ to HfO₂, which should shift nothing, yet its vacuum step lies 0.26 ± 0.05 V from that of the stack with no layer, for an unknown cause. So the zero of these shifts is unsure by about that much, and those from the blank were mostly more negative than the measured ones. This layer's mean shift is negative from the blank and positive from the stack with no layer, so the calculation doesn't show which way it moves a threshold.", "threshold_shift_of_all_cells_V": {"mean": -0.252, "standard_error": 0.064, "cells": 127, "mean_from_the_stack_with_no_layer": 0.019}, "r2SCAN": {"vacuum_step_hafnia_less_silica_eV": -0.789, "slab_gap_eV": 4.116, "highest_filled_state_shares": {"Si": 0.0, "O": 0.95, "Hf": 0.05, "Th": 0.0, "Al": 0.0}, "lowest_empty_state_shares": {"Si": 0.03, "O": 0.44, "Hf": 0.04, "Th": 0.48, "Al": 0.01}, "threshold_shift_V": -0.615, "largest_force_left_eV_per_angstrom": 0.219, "dopants": {"Al": {"effective_coordination_number": 3.95, "oxygen_bond_angstrom": 1.767, "share_of_its_oxygens_on_Si": 0.5, "share_of_its_oxygens_on_Hf": 0.38}, "Th": {"effective_coordination_number": 5.71, "oxygen_bond_angstrom": 2.334, "share_of_its_oxygens_on_Si": 0.46, "share_of_its_oxygens_on_Hf": 0.57}}, "Si_O_Si_bridges": 39, "oxygens_on_one_Si": 18, "O_O_bonds": 0}, "structure_from_the_learned_potentials": {"cell_angstrom": [10.5, 10.5, 29.0], "elements": "Si O Si O O Si Si O Si O O O O Si O Si O O O O Si O Si O O Si Si Si O O O O Si O O Si O O O Si O O O Si O Si O O O O O O O Si Si O O O O O O O Si Si Si O Si O O Si O O O Hf O O O Hf Hf O Hf O O O O O O O O O O Hf O O O Hf O O O Hf O O O O O Hf O O O Hf O Hf O Hf Hf O Hf O O O O O Hf Hf O Hf Hf O O O Hf O Hf Hf O O Hf O O O Hf O Hf Hf O Th O O Th Th O O O Th Th Th Al O O O O O O O O Al O", "tags": "00001100011011111111101000011110101011010100110101001100111000000000110012211121221212212221111111212211222122122122121112221111221221122122211111111111111111111111111", "positions_angstrom": [[4.75, 7.036, 8.454], [2.42, 5.132, 5.708], [0.911, 1.338, 5.973], [9.968, 1.146, 5.204], [0.073, 6.276, 11.637], [7.418, 5.724, 9.147], [4.015, 5.354, 6.086], [6.361, 6.863, 8.664], [9.177, 10.267, 5.637], [10.327, 8.211, 9.709], [6.002, 2.548, 11.515], [8.077, 5.046, 7.807], [8.442, 1.764, 14.017], [3.527, 9.776, 10.005], [6.678, 4.635, 10.076], [9.63, 7.317, 10.896], [6.084, 8.01, 15.88], [8.49, 2.739, 11.043], [4.429, 0.449, 9.148], [2.394, 8.742, 9.138], [1.401, 4.626, 9.189], [4.184, 5.686, 7.695], [3.57, 5.663, 10.954], [8.884, 2.545, 7.919], [4.571, 6.675, 5.298], [6.017, 2.934, 6.061], [1.333, 4.062, 6.302], [7.264, 1.658, 11.04], [8.395, 6.548, 10.145], [7.476, 5.746, 15.292], [4.141, 6.783, 9.929], [9.097, 10.41, 7.277], [0.483, 3.255, 13.383], [2.568, 8.235, 5.317], [2.616, 10.09, 11.336], [8.727, 3.839, 6.946], [7.583, 0.302, 11.834], [7.04, 1.172, 9.508], [7.56, 3.459, 5.856], [8.396, 6.139, 16.605], [10.188, 4.301, 6.309], [7.042, 4.609, 12.828], [1.618, 2.688, 5.467], [0.97, 7.788, 8.67], [1.106, 6.178, 8.807], [10.026, 2.528, 10.611], [4.386, 8.223, 7.394], [0.296, 2.284, 12.037], [6.209, 0.022, 7.313], [9.982, 1.111, 9.77], [0.701, 8.116, 7.135], [10.209, 9.089, 5.117], [0.142, 3.8, 9.83], [2.948, 0.312, 15.058], [6.171, 10.5, 5.683], [0.667, 1.459, 7.573], [1.654, 4.353, 13.285], [1.732, 10.107, 14.222], [2.597, 4.589, 10.25], [5.818, 1.536, 5.222], [7.659, 10.104, 5.107], [1.819, 3.884, 7.824], [4.148, 8.184, 5.771], [5.887, 1.155, 8.423], [1.2, 8.951, 5.831], [4.926, 4.071, 5.669], [9.696, 1.158, 8.163], [5.078, 9.391, 5.182], [8.632, 7.746, 16.768], [6.159, 4.182, 11.569], [1.77, 10.483, 5.843], [5.759, 2.565, 7.632], [2.625, 4.233, 16.71], [4.264, 2.528, 23.468], [0.264, 9.531, 21.88], [6.867, 4.217, 20.146], [6.35, 10.051, 17.362], [6.473, 9.697, 19.415], [6.93, 7.778, 22.366], [4.696, 4.839, 11.719], [4.267, 6.026, 23.467], [3.121, 0.778, 23.89], [6.367, 0.986, 20.215], [5.563, 7.776, 23.838], [1.582, 6.381, 17.95], [0.266, 6.03, 21.88], [5.514, 9.53, 21.882], [7.573, 5.606, 17.959], [0.311, 4.277, 23.835], [8.04, 2.528, 22.077], [8.042, 6.028, 22.075], [3.504, 5.94, 17.422], [6.682, 7.808, 20.216], [3.082, 7.66, 16.285], [4.547, 4.77, 18.909], [6.088, 6.061, 19.443], [8.434, 9.743, 19.214], [1.363, 0.748, 20.236], [8.37, 4.278, 23.888], [0.617, 6.043, 19.702], [5.512, 2.529, 21.881], [3.122, 7.779, 23.889], [3.276, 1.853, 15.001], [9.584, 7.247, 19.416], [0.261, 2.527, 21.877], [9.516, 2.527, 23.465], [3.12, 4.278, 23.893], [4.967, 7.235, 18.172], [5.562, 4.277, 23.837], [9.518, 9.527, 23.468], [4.232, 9.823, 14.668], [9.515, 6.027, 23.465], [0.314, 0.779, 23.837], [8.141, 3.504, 18.43], [1.679, 4.278, 22.364], [2.792, 9.529, 22.078], [2.492, 0.377, 18.597], [5.514, 6.027, 21.88], [4.184, 9.702, 18.789], [10.118, 4.296, 18.632], [1.44, 7.786, 20.316], [8.372, 0.78, 23.892], [4.266, 9.528, 23.467], [6.929, 0.778, 22.367], [9.039, 2.092, 19.419], [10.232, 9.068, 19.787], [7.691, 9.304, 16.036], [1.516, 4.241, 20.292], [2.789, 2.529, 22.079], [2.793, 6.027, 22.078], [5.295, 2.697, 19.748], [5.562, 0.78, 23.839], [1.679, 0.777, 22.363], [4.533, 8.944, 16.902], [1.157, 1.986, 17.922], [8.041, 9.528, 22.084], [1.681, 7.778, 22.364], [6.111, 2.868, 14.972], [8.372, 7.775, 23.892], [0.313, 7.779, 23.836], [6.928, 4.278, 22.364], [8.652, 3.394, 16.469], [7.845, 3.649, 14.445], [0.404, 2.589, 19.735], [5.405, 7.369, 13.403], [3.153, 8.643, 12.973], [9.971, 5.812, 16.31], [4.779, 5.42, 15.849], [4.6, 3.028, 16.355], [0.507, 3.631, 16.419], [8.977, 8.372, 11.943], [3.776, 1.956, 18.746], [7.572, 9.43, 14.069], [0.71, 7.981, 16.3], [9.686, 0.205, 13.566], [6.761, 8.675, 12.124], [5.839, 6.52, 14.945], [0.601, 2.137, 14.563], [6.309, 2.711, 18.026], [2.74, 6.542, 12.047], [0.872, 9.42, 18.166], [1.273, 7.334, 14.093], [4.786, 9.064, 10.947], [9.694, 9.789, 15.586], [2.877, 10.372, 16.64], [1.222, 6.015, 12.907], [9.749, 4.185, 13.866]]}, "structure_after_r2SCAN": {"cell_angstrom": [10.5, 10.5, 29.0], "elements": "Si O Si O O Si Si O Si O O O O Si O Si O O O O Si O Si O O Si Si Si O O O O Si O O Si O O O Si O O O Si O Si O O O O O O O Si Si O O O O O O O Si Si Si O Si O O Si O O O Hf O O O Hf Hf O Hf O O O O O O O O O O Hf O O O Hf O O O Hf O O O O O Hf O O O Hf O Hf O Hf Hf O Hf O O O O O Hf Hf O Hf Hf O O O Hf O Hf Hf O O Hf O O O Hf O Hf Hf O Th O O Th Th O O O Th Th Th Al O O O O O O O O Al O", "tags": "00001100011011111111101000011110101011010100110101001100111000000000110012211121221212212221111111212211222122122122121112221111221221122122211111111111111111111111111", "positions_angstrom": [[4.75, 7.036, 8.454], [2.42, 5.132, 5.708], [0.911, 1.338, 5.973], [9.968, 1.146, 5.204], [-0.023, 6.458, 11.648], [7.369, 5.686, 9.104], [4.015, 5.354, 6.086], [6.361, 6.863, 8.664], [9.177, 10.267, 5.637], [10.265, 8.207, 9.653], [6.0, 2.725, 11.576], [8.077, 5.046, 7.807], [8.227, 2.324, 13.992], [3.461, 9.88, 9.947], [6.455, 4.644, 9.925], [9.466, 7.33, 10.798], [5.9, 8.58, 15.916], [8.446, 2.966, 10.843], [4.386, 0.506, 9.071], [2.356, 8.794, 9.116], [1.462, 4.666, 9.179], [4.184, 5.686, 7.695], [3.522, 5.798, 10.984], [8.884, 2.545, 7.919], [4.571, 6.675, 5.298], [6.017, 2.934, 6.061], [1.333, 4.062, 6.302], [7.257, 1.881, 11.021], [8.495, 6.314, 10.021], [7.256, 6.332, 15.099], [4.114, 6.864, 9.916], [9.097, 10.41, 7.277], [0.414, 3.589, 13.338], [2.568, 8.235, 5.317], [2.499, 10.296, 11.204], [8.727, 3.839, 6.946], [7.705, 0.618, 11.895], [6.962, 1.19, 9.579], [7.56, 3.459, 5.856], [8.144, 6.706, 16.436], [10.188, 4.301, 6.309], [7.169, 4.988, 12.502], [1.618, 2.688, 5.467], [0.97, 7.788, 8.67], [1.183, 6.205, 8.793], [9.992, 2.669, 10.544], [4.386, 8.223, 7.394], [0.164, 2.566, 12.042], [6.209, 0.022, 7.313], [9.978, 1.202, 9.784], [0.701, 8.116, 7.135], [10.209, 9.089, 5.117], [0.168, 3.898, 9.78], [2.731, 0.785, 14.812], [6.171, 10.5, 5.683], [0.667, 1.459, 7.573], [1.639, 4.611, 13.224], [1.496, 10.479, 14.087], [2.636, 4.651, 10.267], [5.818, 1.536, 5.222], [7.659, 10.104, 5.107], [1.819, 3.884, 7.824], [4.148, 8.184, 5.771], [5.887, 1.155, 8.423], [1.2, 8.951, 5.831], [4.926, 4.071, 5.669], [9.696, 1.158, 8.163], [5.078, 9.391, 5.182], [8.46, 8.28, 16.601], [6.094, 4.369, 11.494], [1.77, 10.483, 5.843], [5.759, 2.565, 7.632], [2.383, 4.763, 16.513], [3.864, 3.215, 23.23], [-0.137, 10.219, 21.642], [6.549, 4.87, 19.934], [5.891, 10.794, 17.14], [6.013, 10.395, 19.19], [6.529, 8.465, 22.127], [4.655, 5.032, 11.81], [3.866, 6.714, 23.229], [2.72, 1.466, 23.652], [6.059, 1.67, 19.985], [5.162, 8.464, 23.6], [1.248, 6.924, 17.769], [-0.135, 6.717, 21.641], [5.114, 10.218, 21.643], [7.261, 6.222, 17.758], [-0.09, 4.965, 23.596], [7.639, 3.215, 21.838], [7.642, 6.716, 21.836], [3.194, 6.474, 17.312], [6.337, 8.509, 19.992], [2.778, 8.216, 16.156], [4.198, 5.394, 18.85], [5.777, 6.735, 19.268], [7.998, 10.283, 18.57], [1.009, 1.399, 20.017], [7.97, 4.966, 23.649], [0.217, 6.695, 19.504], [5.111, 3.217, 21.643], [2.722, 8.466, 23.651], [3.156, 2.279, 14.552], [9.19, 7.916, 19.209], [-0.14, 3.214, 21.639], [9.115, 3.214, 23.226], [2.719, 4.966, 23.654], [4.601, 7.828, 18.04], [5.161, 4.964, 23.599], [9.118, 10.214, 23.23], [3.999, 10.234, 14.54], [9.114, 6.714, 23.227], [-0.087, 1.466, 23.599], [7.769, 4.108, 18.261], [1.278, 4.966, 22.126], [2.392, 10.216, 21.839], [2.15, 0.99, 18.385], [5.114, 6.715, 21.642], [3.866, 10.312, 18.623], [9.722, 4.935, 18.489], [1.02, 8.463, 20.077], [7.972, 1.467, 23.654], [3.866, 10.216, 23.228], [6.528, 1.466, 22.128], [8.702, 2.672, 19.198], [9.824, 9.731, 19.508], [7.518, 9.945, 16.216], [1.155, 4.911, 20.067], [2.389, 3.216, 21.841], [2.392, 6.714, 21.84], [4.892, 3.41, 19.514], [5.162, 1.467, 23.601], [1.278, 1.465, 22.124], [4.246, 9.522, 16.721], [0.832, 2.608, 17.745], [7.64, 10.216, 21.846], [1.28, 8.466, 22.125], [5.845, 3.681, 14.641], [7.971, 8.463, 23.653], [-0.088, 8.467, 23.598], [6.528, 4.966, 22.125], [8.363, 3.991, 16.329], [7.697, 4.211, 14.285], [0.049, 3.228, 19.533], [5.133, 7.799, 13.439], [2.962, 8.89, 12.904], [9.707, 6.354, 16.108], [4.541, 5.982, 15.82], [4.299, 3.548, 16.01], [0.204, 4.25, 16.285], [8.576, 8.34, 11.695], [3.43, 2.558, 18.56], [7.506, 9.892, 14.186], [0.455, 8.508, 16.143], [9.509, 0.729, 13.661], [6.615, 9.096, 12.278], [5.619, 7.088, 14.992], [0.446, 2.518, 14.564], [5.919, 3.391, 17.779], [2.648, 6.739, 11.983], [0.573, 10.015, 17.981], [1.143, 7.654, 13.977], [4.674, 9.215, 10.942], [9.517, 10.422, 15.704], [2.636, 11.045, 16.434], [1.133, 6.263, 12.881], [9.75, 4.614, 13.868]]}, "run_times": ["melt and quench of 2 cells with the learned potential PET-MAD, 64 runs (167 atoms): 3,600 to 5,682 s each on 4 vCPUs (AMD EPYC).", "r²SCAN relaxation, 127 runs (167 atoms): 162 to 1,112 s each on 16 vCPUs (AMD EPYC, Intel Xeon).", "HSE06 single point, 4 runs (167 atoms): 688 to 862 s each on 16 vCPUs (AMD EPYC, Intel Xeon)."]}